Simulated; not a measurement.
{"formula": "La2RhIn8", "space_group": "P4/mmm", "property": "phonon spectrum", "method": {"name": "harmonic phonons by finite displacements in r²SCAN", "program": "The DFT code for the forces and phonopy 4.13 for the interpolation, with our own scripts for the force constants and sums", "known_error": "In our tests on crystals that r²SCAN makes metals without moments, the entropy at 298 K was typically 2% from the measured one and at worst 13% too low (13 crystals), the highest optical frequency at Γ, without any longitudinal shift, typically 4% and at worst 14% (14), and the zone's boundary wasn't tested."}, "notes": ["The force constants are from frozen waves at 8 distinct wavevectors, on a superlattice that is at least 13 Å across.", "The electrons are smeared by 0.15 eV, which weakens any anomaly that comes from the Fermi surface.", "The sums over the modes are given whether or not the crystal survives to each temperature, and leave out anharmonicity, thermal expansion and the electrons' part.", "The k-points can move a metal's low modes far: in our tests a denser mesh raised one by half in one metal, and made a large imaginary one real in another.", "An instability that the Fermi surface causes between the calculated wavevectors could be missed, as could a weak one to a uniform strain.", "The Debye temperature is that of a Debye spectrum with the same mean frequency, and can lie far from the usual one, which rests on the sound waves.", "The dispersion's lines are in the reciprocal axes of the conventional cell, and run from Γ up to the wave that doubles the primitive cell. A point with * is interpolated, which is least sure for the lowest branches, and can make a real mode imaginary."], "values": {"has_imaginary_modes": false, "highest_frequency_cm-1": 177, "optical_frequencies_at_gamma_cm-1": [50, 50, 55, 55, 71, 72, 75, 75, 76, 76, 85, 87, 92, 92, 95, 102, 102, 108, 121, 121, 137, 146, 146, 148, 150, 152, 152, 168, 174, 174], "frequencies_at_zone_boundary_cm-1": {"Z": [27, 27, 29, 29, 45, 52, 63, 63, 73, 73, 74, 76, 76, 77, 88, 94, 96, 96, 98, 98, 123, 123, 125, 130, 142, 142, 147, 150, 152, 152, 168, 174, 174], "A": [28, 39, 39, 43, 62, 67, 71, 71, 74, 74, 80, 80, 88, 88, 92, 92, 94, 95, 102, 105, 106, 113, 124, 124, 140, 145, 145, 147, 147, 167, 173, 173, 175], "M": [28, 37, 42, 44, 58, 68, 68, 75, 77, 78, 78, 80, 81, 86, 86, 94, 94, 95, 103, 107, 113, 124, 124, 125, 131, 143, 143, 152, 152, 168, 172, 172, 174], "R": [49, 59, 62, 64, 66, 69, 74, 74, 76, 77, 78, 78, 80, 91, 92, 98, 99, 102, 102, 108, 116, 118, 123, 126, 126, 136, 139, 145, 150, 158, 159, 171, 172], "X": [51, 56, 61, 64, 65, 66, 74, 76, 76, 78, 80, 82, 85, 85, 93, 98, 101, 102, 104, 110, 110, 115, 118, 134, 136, 138, 138, 142, 147, 158, 159, 171, 172]}, "dispersion_cm-1": {"(ζ, 0, 0)": {"ζ = 0": [0, 0, 0, 50, 50, 55, 55, 71, 72, 75, 75, 76, 76, 85, 87, 92, 92, 95, 102, 102, 108, 121, 121, 137, 146, 146, 148, 150, 152, 152, 168, 174, 174], "ζ = 1/4*": [36, 40, 53, 55, 58, 59, 61, 72, 74, 78, 81, 81, 87, 88, 91, 92, 94, 96, 98, 103, 113, 117, 124, 132, 136, 140, 142, 147, 153, 156, 163, 173, 174], "ζ = 1/2": [51, 56, 61, 64, 65, 66, 74, 76, 76, 78, 80, 82, 85, 85, 93, 98, 101, 102, 104, 110, 110, 115, 118, 134, 136, 138, 138, 142, 147, 158, 159, 171, 172]}, "(ζ, ζ, 0)": {"ζ = 0": [0, 0, 0, 50, 50, 55, 55, 71, 72, 75, 75, 76, 76, 85, 87, 92, 92, 95, 102, 102, 108, 121, 121, 137, 146, 146, 148, 150, 152, 152, 168, 174, 174], "ζ = 1/4": [45, 49, 49, 53, 53, 64, 71, 73, 73, 77, 77, 86, 87, 91, 93, 93, 97, 98, 100, 108, 110, 116, 124, 128, 130, 134, 137, 149, 154, 163, 164, 168, 177], "ζ = 1/2": [28, 37, 42, 44, 58, 68, 68, 75, 77, 78, 78, 80, 81, 86, 86, 94, 94, 95, 103, 107, 113, 124, 124, 125, 131, 143, 143, 152, 152, 168, 172, 172, 174]}, "(0, 0, ζ)": {"ζ = 0": [0, 0, 0, 50, 50, 55, 55, 71, 72, 75, 75, 76, 76, 85, 87, 92, 92, 95, 102, 102, 108, 121, 121, 137, 146, 146, 148, 150, 152, 152, 168, 174, 174], "ζ = 1/4*": [14, 14, 25, 41, 41, 60, 60, 65, 74, 74, 74, 76, 76, 80, 86, 94, 94, 95, 100, 100, 116, 122, 122, 135, 144, 144, 147, 150, 152, 152, 168, 174, 174], "ζ = 1/2": [27, 27, 29, 29, 45, 52, 63, 63, 73, 73, 74, 76, 76, 77, 88, 94, 96, 96, 98, 98, 123, 123, 125, 130, 142, 142, 147, 150, 152, 152, 168, 174, 174]}}, "density_of_states": {"bin_width_cm-1": 10, "percent_of_modes": [0, 0, 0, 1, 5, 7, 6, 13, 9, 13, 6, 5, 5, 8, 6, 4, 4, 6]}, "mean_frequency_cm-1": 103, "mean_frequency_by_element_cm-1": {"La": 117, "Rh": 133, "In": 95}, "debye_temperature_of_the_mean_frequency_K": 197, "widest_gap_cm-1": 0, "zero_point_energy_meV_per_atom": 19.1, "vibrational_free_energy_meV_per_atom": {"50 K": 18, "100 K": 11, "200 K": -18, "298 K": -59, "600 K": -229, "1000 K": -514}, "vibrational_entropy_J_per_K_mol_atoms": {"50 K": 7.6, "100 K": 19.5, "200 K": 35.1, "298 K": 44.7, "600 K": 61.9, "1000 K": 74.6}, "isochoric_heat_capacity_J_per_K_mol_atoms": {"50 K": 13.1, "100 K": 20.6, "200 K": 23.7, "298 K": 24.4, "600 K": 24.8, "1000 K": 24.9}, "isochoric_specific_heat_at_298_K_J_per_g_K": 0.206, "mean_on_site_force_constant_N_per_m": {"La": 121, "Rh": 117, "In": 70}, "rms_displacement_along_one_axis_at_298_K_Å": {"La": 0.078, "Rh": 0.083, "In": 0.107}, "rms_displacement_along_one_axis_at_0_K_Å": {"La": 0.034, "Rh": 0.038, "In": 0.043}, "rms_displacement_by_axis_at_298_K_Å": {"La": {"c": 0.079, "perpendicular to c": 0.077}, "Rh": {"c": 0.088, "perpendicular to c": 0.079}, "In": {"c": 0.104, "perpendicular to c": 0.108}}}, "structure": {"cell": {"a": 4.72, "c": 12.443}, "sites": [["La", "2g", 0, 0, 0.3055], ["Rh", "1a", 0, 0, 0], ["In", "2e", 0, 0.5, 0.5], ["In", "2h", 0.5, 0.5, 0.3055], ["In", "4i", 0, 0.5, 0.1177]], "relaxed_in": "r²SCAN", "starting_structure": "a measured one from the Crystallography Open Database"}, "ground_state": {"method": "r²SCAN", "program": "dft", "energy_above_hull_meV_per_atom": 1, "magnetic_order": "none"}, "notes_on_the_results": {"notes": ["The zone's boundary is listed only where a wave doubles the cell. The softest mode there has 72% of its kinetic energy on In, 14% on La and 14% on Rh, and moves the atoms mostly perpendicular to c.", "The spectrum has no gap wider than 6 cm⁻¹."]}, "run_times": {"this_property": ["r²SCAN single point (11 atoms, 512 k-points): 43 s on 4 vCPUs (AMD EPYC).", "r²SCAN single point, 43 runs: from 35 s (11 atoms, 512 k-points) to 6.5 min (44 atoms, 128 k-points) on 16 vCPUs (AMD EPYC), summing to 1.8 h.", "phonopy, phonon spectrum and thermal properties from given force constants (11 atoms): 2 s on 4 vCPUs (AMD EPYC).", "phonopy, phonon density of states from given force constants (11 atoms): 1 s on 4 vCPUs (AMD EPYC).", "phonopy, phonon dispersion from given force constants (11 atoms): 1 s on 4 vCPUs (AMD EPYC).", "Together these used 29 vCPU-hours."]}}